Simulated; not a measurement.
{"material": "amorphous SiO₂/largely crystalline HfO₂ with an oxide layer of Sm", "family": "dipole layers between amorphous silica and largely crystalline hafnia", "design": {"dopant": "Sm", "codopant": null, "share": 50}, "added_cations_1e14_per_cm2": {"Sm": 7.26}, "method": "Learned potentials made this structure. NEP89 quenched the two films, and PET-MAD relaxed them, and then, with every mass set to 25 u, melted the middle of the stack at 5000 K, held it at 3200 K for 4.5 ps, cooled it to 1400 K in 9 ps and then to 100 K, and relaxed it. r²SCAN in our DFT code at 500 eV (PAW, Γ point, dipole correction) then relaxed it for up to 12 steps, towards 0.12 eV/Å. Atoms tagged 0 stayed where the potentials put them, and those tagged 2 moved as one body. The undoped stacks' and crystalline oxides' values were calculated beforehand in our DFT code, with the same PAW files. A threshold shift is the vacuum step of a blank, which is the same stack with a layer of HfO₂, less this stack's. The learned potential is poor for open 4f shells, so it melted Y in place of Sm, and only the DFT relaxation tells the two apart. There Sm is trivalent, with its 4f electrons held in the core, so their levels are left out of the gap.", "check_against_measurements": "This method missed its check: for six elements, differences between mean shifts were 0.32 V off, where 0.25 was allowed and predicting no change gives 0.44. That supports a large change's direction, and not its size. The other quantities are unchecked. No measured shift was compared for Sm.", "limits": "There is no silicon channel, gate metal or fixed charge, and the layer was put at the interface by hand. The potentials have no explicit long-range electrostatics. PET-MAD's energies favour large dipoles more than r²SCAN's do, so it probably exaggerates differences between layers. The slab's free faces can set its gap. The melt's height is fixed by an assumed volume for each oxide, which the added thickness mostly repeats.", "note": "This is one small glass. Its step scatters from glass to glass by 0.6 to 1.2 V, depending on the layer, so only the mean of many is a prediction. A state's shares are as our DFT code divides it among the atoms, and another division would give other shares.", "caution": "Some of these results are doubtful; see the notes after them.", "zero_of_the_shifts": "The blank only adds HfO₂ to HfO₂, which should shift nothing, yet its vacuum step lies 0.26 ± 0.05 V from that of the stack with no layer, for an unknown cause. So the zero of these shifts is unsure by about that much, and those from the blank were mostly more negative than the measured ones.", "threshold_shift_of_all_cells_V": {"mean": -0.612, "standard_error": 0.08, "cells": 127, "mean_from_the_stack_with_no_layer": -0.344}, "r2SCAN": {"vacuum_step_hafnia_less_silica_eV": 0.71, "slab_gap_eV": 3.332, "highest_filled_state_shares": {"O": 0.95, "Si": 0.0, "Hf": 0.05, "Sm": 0.0}, "lowest_empty_state_shares": {"O": 0.63, "Si": 0.22, "Hf": 0.01, "Sm": 0.14}, "threshold_shift_V": -2.127, "largest_force_left_eV_per_angstrom": 0.095, "dopants": {"Sm": {"effective_coordination_number": 5.94, "oxygen_bond_angstrom": 2.356, "share_of_its_oxygens_on_Si": 0.62, "share_of_its_oxygens_on_Hf": 0.53}}, "Si_O_Si_bridges": 37, "oxygens_on_one_Si": 22, "O_O_bonds": 0}, "structure_from_the_learned_potentials": {"cell_angstrom": [10.5, 10.5, 30.0], "elements": "O O O O O O Si O O O O O Si Si O O Si O O Si O O Si Si O O O Si O Si Si O O O O O Si O O O Si O O Si Si Si O Si Si Si Si Si O O Si Si O O O O O Si O O Si O O O O O O O Hf O Hf Hf O Hf Hf Hf O Hf O O O O O O O Hf Hf O Hf Hf O O O O Hf O O O Hf O O O O Hf O O O O O Hf O O O Hf Hf Hf O Hf O O O Hf Hf O O O O O O O O O O Hf Hf O O O Hf O Sm O Sm O Sm Sm O O O Sm Sm O O O O O O Sm O Sm", "tags": "11011101000011110100001111110101011001101010001011111001111110011000000121112121222212212121211121221121211211122111211112222122112212222121112211111111111111111111", "positions_angstrom": [[8.513, 4.39, 11.254], [2.592, 8.184, 14.932], [5.738, 10.232, 6.608], [6.707, 8.629, 13.736], [4.742, 7.041, 13.621], [1.144, 6.195, 14.366], [6.43, 6.566, 7.836], [1.62, 5.634, 11.602], [1.25, 0.537, 7.721], [0.655, 1.933, 5.6], [3.642, 8.702, 7.046], [6.142, 5.999, 9.358], [4.589, 4.213, 15.76], [5.056, 6.673, 10.363], [10.06, 1.343, 9.398], [1.146, 8.036, 12.638], [0.728, 7.141, 8.237], [2.195, 1.929, 9.79], [9.621, 7.134, 5.69], [8.644, 1.46, 8.575], [10.139, 5.967, 7.994], [3.02, 0.403, 5.928], [6.161, 7.367, 12.897], [0.208, 4.87, 14.59], [9.366, 10.13, 12.899], [8.532, 1.823, 11.875], [2.198, 8.722, 17.813], [1.77, 2.507, 13.106], [0.461, 9.756, 5.495], [9.702, 1.175, 12.808], [0.999, 1.764, 8.757], [5.765, 7.737, 11.339], [2.16, 6.698, 7.584], [0.905, 7.396, 9.852], [4.274, 5.521, 11.194], [4.944, 6.432, 7.121], [1.363, 0.512, 6.104], [7.759, 2.499, 9.477], [0.64, 1.742, 12.274], [7.773, 0.113, 8.349], [3.886, 1.565, 9.593], [8.379, 9.39, 6.178], [7.238, 6.156, 12.809], [7.14, 9.61, 7.235], [4.124, 10.233, 6.985], [3.674, 7.267, 7.756], [9.869, 2.107, 18.593], [10.28, 2.947, 6.585], [0.7, 6.963, 11.432], [2.3, 1.184, 15.822], [1.109, 7.85, 14.286], [7.763, 2.962, 11.042], [9.624, 6.68, 11.696], [0.056, 8.493, 7.641], [9.87, 8.713, 6.188], [7.266, 4.708, 16.842], [4.348, 1.091, 11.048], [10.493, 8.312, 15.339], [4.55, 3.762, 14.168], [2.932, 3.179, 12.151], [9.355, 4.992, 13.732], [9.252, 5.818, 6.638], [8.962, 2.128, 7.123], [9.352, 1.718, 14.328], [8.667, 5.557, 12.364], [9.746, 4.379, 5.994], [3.961, 7.389, 9.352], [6.796, 8.162, 7.899], [7.65, 5.815, 7.043], [4.055, 0.388, 8.479], [0.745, 3.134, 7.901], [4.299, 3.066, 9.214], [5.166, 6.612, 22.975], [10.397, 4.848, 18.869], [2.628, 9.756, 19.76], [10.217, 3.188, 20.204], [5.165, 2.728, 24.448], [0.196, 9.262, 17.201], [3.415, 4.024, 24.078], [4.87, 2.222, 12.641], [1.666, 2.729, 24.45], [6.917, 9.275, 24.076], [10.416, 0.245, 22.69], [6.915, 2.774, 22.494], [5.898, 5.142, 16.064], [5.168, 7.98, 24.446], [5.165, 10.421, 24.5], [0.107, 10.057, 19.144], [3.414, 2.774, 22.493], [3.252, 7.325, 16.776], [3.416, 9.275, 24.076], [6.721, 7.21, 18.935], [6.913, 4.024, 24.078], [8.699, 5.88, 19.03], [7.938, 3.356, 16.376], [6.868, 4.642, 18.512], [3.416, 0.246, 22.686], [8.486, 4.235, 20.422], [8.664, 6.611, 22.976], [10.419, 8.025, 22.49], [6.372, 10.154, 15.978], [8.65, 1.699, 20.826], [10.416, 9.272, 24.077], [1.587, 8.244, 20.523], [3.417, 5.497, 22.689], [1.826, 2.545, 16.556], [6.742, 9.812, 18.685], [1.665, 6.61, 22.974], [2.494, 1.508, 14.156], [3.424, 6.005, 18.33], [1.839, 3.51, 19.79], [8.666, 7.98, 24.447], [8.665, 10.421, 24.505], [6.81, 2.97, 20.34], [3.53, 1.016, 18.836], [1.22, 3.802, 13.876], [10.417, 2.772, 22.496], [6.353, 8.615, 20.388], [8.535, 0.461, 19.117], [3.414, 2.339, 20.341], [8.916, 10.253, 17.067], [5.167, 1.361, 22.975], [3.417, 8.024, 22.491], [1.665, 5.17, 24.501], [5.165, 5.17, 24.503], [5.186, 5.734, 19.262], [1.666, 1.361, 22.978], [8.667, 2.73, 24.451], [3.301, 5.318, 15.8], [5.29, 1.592, 20.909], [8.662, 5.17, 24.504], [6.914, 5.497, 22.688], [8.352, 9.512, 20.566], [6.919, 8.025, 22.49], [1.665, 7.979, 24.445], [6.918, 0.249, 22.688], [1.667, 10.42, 24.503], [10.107, 8.443, 20.392], [10.415, 4.024, 24.08], [4.551, 3.06, 16.856], [5.269, 6.773, 20.886], [8.856, 6.844, 20.801], [8.668, 1.362, 22.979], [10.413, 5.497, 22.69], [9.855, 2.282, 16.39], [0.09, 4.479, 16.12], [7.662, 0.064, 14.232], [6.296, 3.095, 11.692], [5.322, 1.007, 17.526], [2.806, 4.282, 10.167], [5.622, 0.752, 13.631], [8.144, 6.087, 16.947], [7.038, 1.86, 18.73], [7.241, 8.398, 17.097], [3.234, 5.478, 13.342], [4.984, 8.019, 16.575], [1.939, 0.996, 20.867], [9.689, 7.715, 18.426], [3.659, 0.358, 16.067], [4.487, 9.238, 20.103], [0.954, 0.31, 16.105], [1.795, 4.349, 17.745], [4.925, 3.964, 20.107], [4.694, 9.391, 14.708]]}, "structure_after_r2SCAN": {"cell_angstrom": [10.5, 10.5, 30.0], "elements": "O O O O O O Si O O O O O Si Si O O Si O O Si O O Si Si O O O Si O Si Si O O O O O Si O O O Si O O Si Si Si O Si Si Si Si Si O O Si Si O O O O O Si O O Si O O O O O O O Hf O Hf Hf O Hf Hf Hf O Hf O O O O O O O Hf Hf O Hf Hf O O O O Hf O O O Hf O O O O Hf O O O O O Hf O O O Hf Hf Hf O Hf O O O Hf Hf O O O O O O O O O O Hf Hf O O O Hf O Sm O Sm O Sm Sm O O O Sm Sm O O O O O O Sm O Sm", "tags": "11011101000011110100001111110101011001101010001011111001111110011000000121112121222212212121211121221121211211122111211112222122112212222121112211111111111111111111", "positions_angstrom": [[8.635, 4.27, 11.16], [2.607, 7.99, 14.857], [5.738, 10.232, 6.608], [6.942, 8.411, 13.688], [4.866, 6.939, 13.577], [1.103, 6.067, 14.297], [6.43, 6.566, 7.836], [1.566, 5.547, 11.517], [1.25, 0.537, 7.721], [0.655, 1.933, 5.6], [3.642, 8.702, 7.046], [6.142, 5.999, 9.358], [4.638, 4.11, 15.717], [5.071, 6.684, 10.361], [10.062, 1.34, 9.386], [1.2, 7.929, 12.589], [0.728, 7.141, 8.237], [2.232, 1.945, 9.728], [9.621, 7.134, 5.69], [8.644, 1.46, 8.575], [10.139, 5.967, 7.994], [3.02, 0.403, 5.928], [6.276, 7.223, 12.843], [0.22, 4.712, 14.514], [9.583, 10.009, 12.561], [8.536, 1.698, 11.785], [2.312, 8.586, 17.686], [1.826, 2.448, 12.917], [0.461, 9.756, 5.495], [9.855, 1.062, 12.544], [0.999, 1.764, 8.757], [5.816, 7.726, 11.327], [2.16, 6.698, 7.584], [0.913, 7.384, 9.833], [4.286, 5.524, 11.144], [4.944, 6.432, 7.121], [1.363, 0.512, 6.104], [7.734, 2.485, 9.435], [0.723, 1.757, 11.978], [7.773, 0.113, 8.349], [3.917, 1.571, 9.575], [8.379, 9.39, 6.178], [7.244, 5.948, 12.654], [7.14, 9.61, 7.235], [4.124, 10.233, 6.985], [3.674, 7.267, 7.756], [10.088, 1.901, 18.523], [10.28, 2.947, 6.585], [0.691, 6.9, 11.399], [2.382, 1.029, 15.576], [1.109, 7.716, 14.234], [7.79, 2.893, 11.011], [9.617, 6.618, 11.658], [0.056, 8.493, 7.641], [9.87, 8.713, 6.188], [7.368, 4.486, 16.652], [4.361, 1.051, 11.008], [10.445, 8.192, 15.217], [4.585, 3.585, 14.156], [3.006, 3.184, 12.035], [9.366, 4.842, 13.653], [9.252, 5.818, 6.638], [8.962, 2.128, 7.123], [9.626, 1.559, 14.089], [8.719, 5.425, 12.286], [9.746, 4.379, 5.994], [3.961, 7.389, 9.352], [6.796, 8.162, 7.899], [7.65, 5.815, 7.043], [4.055, 0.388, 8.479], [0.745, 3.134, 7.901], [4.37, 3.043, 9.158], [5.314, 6.338, 22.807], [10.546, 4.669, 18.79], [2.787, 9.528, 19.638], [10.356, 2.998, 20.117], [5.313, 2.454, 24.281], [0.328, 9.109, 17.089], [3.563, 3.75, 23.911], [4.92, 2.159, 12.604], [1.814, 2.455, 24.283], [7.065, 9.001, 23.908], [10.564, -0.028, 22.522], [7.063, 2.501, 22.326], [5.983, 5.008, 15.938], [5.316, 7.706, 24.278], [5.313, 10.147, 24.333], [0.216, 9.844, 19.013], [3.562, 2.5, 22.326], [3.388, 7.198, 16.691], [3.564, 9.001, 23.908], [6.872, 6.967, 18.743], [7.061, 3.75, 23.91], [8.827, 5.644, 18.861], [7.905, 3.098, 16.101], [7.02, 4.408, 18.315], [3.564, -0.027, 22.519], [8.592, 4.023, 20.264], [8.812, 6.337, 22.808], [10.567, 7.751, 22.322], [6.496, 10.036, 15.808], [8.8, 1.477, 20.694], [10.564, 8.998, 23.91], [1.719, 7.999, 20.336], [3.565, 5.223, 22.521], [1.889, 2.376, 16.286], [6.939, 9.591, 18.54], [1.813, 6.337, 22.806], [2.542, 1.361, 13.896], [3.588, 5.885, 18.22], [1.973, 3.299, 19.736], [8.814, 7.706, 24.279], [8.813, 10.147, 24.338], [6.948, 2.741, 20.211], [3.589, 0.796, 18.679], [1.263, 3.695, 13.757], [10.564, 2.498, 22.328], [6.528, 8.355, 20.218], [8.704, 0.247, 19.014], [3.547, 2.108, 20.203], [9.084, 10.169, 16.906], [5.315, 1.087, 22.808], [3.565, 7.75, 22.324], [1.813, 4.896, 24.334], [5.313, 4.897, 24.335], [5.341, 5.498, 19.089], [1.813, 1.087, 22.81], [8.815, 2.456, 24.283], [3.378, 5.231, 15.701], [5.433, 1.335, 20.715], [8.81, 4.896, 24.337], [7.062, 5.223, 22.521], [8.505, 9.278, 20.446], [7.067, 7.751, 22.323], [1.813, 7.705, 24.277], [7.066, -0.025, 22.52], [1.814, 10.146, 24.336], [10.241, 8.197, 20.243], [10.562, 3.751, 23.912], [4.52, 3.062, 16.909], [5.444, 6.514, 20.714], [8.982, 6.612, 20.624], [8.816, 1.088, 22.811], [10.561, 5.223, 22.523], [9.936, 2.04, 16.279], [0.13, 4.299, 16.03], [7.836, -0.026, 14.047], [6.342, 3.077, 11.677], [5.482, 0.822, 17.446], [2.784, 4.351, 9.972], [5.741, 0.64, 13.434], [8.314, 5.809, 16.742], [7.266, 1.683, 18.587], [7.442, 8.165, 16.85], [3.232, 5.399, 13.29], [5.091, 7.921, 16.458], [2.09, 0.739, 20.726], [9.789, 7.532, 18.234], [3.79, 0.321, 15.845], [4.658, 8.99, 19.898], [1.116, 0.07, 15.895], [1.967, 4.148, 17.638], [5.068, 3.72, 19.928], [4.777, 9.274, 14.514]]}, "notes_on_the_results": {"known_limit": "Where our DFT code holds a lanthanide's 4f shell in the core, it uses pslibrary's PAW files with an added f projector. That projector was set by agreement with VASP, so a repeat in VASP isn't wholly independent. "}, "run_times": ["melt and quench of 2 cells with the learned potential PET-MAD, 64 runs (164 atoms): 2,172 to 5,386 s each on 4 vCPUs (AMD EPYC, Intel Xeon).", "r²SCAN relaxation in our DFT code, 128 runs (164 atoms): 154 to 1,190 s each on 16 vCPUs (AMD EPYC, Intel Xeon).", "HSE06 single point in our DFT code, 4 runs (164 atoms): 457 to 624 s each on 16 vCPUs (AMD EPYC)."]}